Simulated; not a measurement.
{"subject": "Diffusion of one Mo adatom on Co(0001) under 3% of biaxial tension", "series": ["Adatoms on Co(0001) under 3% of biaxial tension, in which the adatom changes", "Mo adatoms on Co(0001), under strain, in which the biaxial strain changes"], "substrate": "The cell has Co₆₄ and one adatom, in 10.36 × 10.36 Å at 60°, and is 22.0 Å high. It was cut from the hcp crystal (a = 2.516 Å in RPBE, and r²SCAN+rVV10's c/a of 1.626), with close-packed rows along x, and its lowest 32 atoms are held. In RPBE the slab's moments of over 0.3 μB are all parallel. The clean slab was relaxed in each semilocal method, also from one random shake, which found nothing lower by over 0.02 eV. No other reconstruction was tried, whatever the real face does.", "method": {"RPBE": "Plane-wave PAW in the DFT code, with a cutoff of 420 eV (the middle of a smooth one), 3 × 3 k-points centred on Γ, Gaussian smearing of 0.15 eV extrapolated to zero, and a dipole correction. Spin is collinear, with a free moment. Each site and saddle is converged to 0.03 eV/Å on DFT's own forces, and each saddle's DFT curvature along its path is negative or nearly zero, unless a doubt says otherwise. Forces had an SCF tolerance of 1e-6 eV an atom, which is looser than the default. Each energy had the default, and the program's search for lower electronic states. In a magnetic slab that search keeps the order of the slab's moments.", "r²SCAN+rVV10": "Converged in the same way at its own lattice constant (-2.1%), with a cutoff of 510 eV. Its points began at RPBE's, and it had no search of its own for other sites or paths.", "search": "The learned potential PET-OMat-S v1.0.0, corrected to this case's 16 RPBE points, proposed the structures. From 6 unlike places it found 2 sites and traced 2 paths between sites, and 1 exchange with one surface atom, of which DFT followed the lowest if it came within about 0.6 eV of the hops. Every energy here is DFT's, but which sites a saddle joins, and the stability of each point in other directions, rest on that corrected potential. An exchange that DFT didn't follow can still end far below the adatom's lowest site.", "left_out": "The energies have no zero-point or thermal part, and no spin–orbit coupling. The cell is neutral, and the surface has no defects but those named."}, "known_errors": ["No measurement on a strained, capped, alloyed or partly covered metal was compared. Against 87 measured barriers on flat faces, mostly of metals, r²SCAN+rVV10's median error is 26% (0.08 eV), more often too high than too low, which misses our mark of 20%. Between cases that share an adatom or a substrate and differ by over 0.1 eV, it has the right order in 169 of 186 pairs, with a mean error of 47% of the mean difference. The measurements have errors too, and those of different laboratories sometimes differ severalfold. On the 67 that all three have, the median errors are 25% in r²SCAN+rVV10, 26% in PBEsol and 19% in RPBE.", "Against 26 measured adsorption energies of metal atoms, nearly all on metals, r²SCAN+rVV10's median error is 26% (0.53 eV; always guessing the measured median gives 15%), and it binds too strongly in 21. That misses our mark of 10%.", "A harder search from other starts, begun on another potential, was made for 24 random cases of this sort. It changed none of 31 barriers by over 0.03 eV, and 2 more had a value in only one of the searches. Rearranged structures are only met by chance, and it met one over 0.1 eV below the usual search's lowest in 1 of those cases. In one its lowest site was 1.6 eV (20%) higher.", "In 15 random cases on flat metals, two more layers with a finer k-mesh and more vacuum changed barriers by a mean of 0.01 eV (2% of their mean size) and at most 0.03 eV, and adsorption energies by a mean of 0.04 eV (1% or less of their mean size) and at most 0.14 eV. In 1 case the larger cell gave no barrier. In one more the two cells' lowest sites were unlike structures, 2.8 eV apart.", "In 11 random cases on flat metals, a wider cell changed barriers by a mean of 0.01 eV (3% of their mean size) and at most 0.07 eV, and adsorption energies by a mean of 0.04 eV (1% of their mean size) and at most 0.11 eV. In one more the two cells' lowest sites were unlike structures, 1.1 eV apart."], "meanings": "An adsorption energy is from the clean slab and the free atom, and is negative where the atom binds. A barrier for hopping is the highest saddle on the lowest route that was found from the adatom's lowest site to a copy of it, less that site's energy. A structure counts as rearranged, and not as a site, if an atom of the slab has left its place, or if the adatom lies over 2 Å below where it would touch the slab from above (by covalent radii).", "energies_eV": {"barrier for hopping, in the easiest direction": {"RPBE": 0.319, "r²SCAN+rVV10": 0.276}, "adsorption energy": {"RPBE": -3.482, "r²SCAN+rVV10": -3.308}}, "rates_per_second": {"about": "At 25, 100, 250 and 400 °C, for crossing one copy of that saddle from the site that its barrier counts from, by transition-state theory with no tunnelling or recrossing. Every method takes RPBE's prefactors, which treat the adatom alone, on a held slab, as a quantum harmonic oscillator. The prefactors haven't been checked against measurements, and an error of 0.1 eV in a barrier changes a rate 49-fold at 25 °C and 5.6-fold at 400 °C.", "hopping, in the easiest direction": {"prefactor": "3.5e12, 3.5e12, 3.5e12, 3.5e12 (from vibrations of 3.2, 3.2 and 5.9 THz at the site, and 3.2 and 5.4 THz across the saddle)", "RPBE": "1.4e7, 1.7e8, 2.9e9, 1.4e10", "r²SCAN+rVV10": "7.6e7, 6.6e8, 7.6e9, 3.0e10"}}, "routes_in_RPBE": {"barrier for hopping, in the easiest direction": "Routes of this height span the whole plane. On the corrected potential one of them has 2 moves, of 1.5 and 1.5 Å, and advances by (2.6, 0.0) Å."}, "sites_and_saddles_in_RPBE": {"lowest site": {"place": "an hcp hollow (above an atom of the second layer)", "nearest_neighbours_A": "3 Co at 2.23", "height_over_the_clean_slab's_outermost_atom_A": 1.55, "most_displaced_atom_of_the_slab": "Co, by 0.13 Å", "adatom's_Bader_charge_e": 0.35, "adatom's_Hirshfeld_moment_muB_along_the_top_layer's": -1.03, "change_in_the_work_function_eV": -0.62, "atoms_around_the_adatom_A": "Mo 0.00 0.00 0.00; Co 0.00 1.63 -1.53; Co -1.41 -0.81 -1.53; Co 1.41 -0.81 -1.53; Co -2.57 1.48 -1.52; Co 2.57 1.48 -1.52; Co 0.00 -2.97 -1.52; Co 0.00 0.00 -3.46"}, "saddle of the hop": {"energy_over_the_lowest_site_eV": 0.319, "place": "0.2 Å from an fcc hollow (above no atom of the second layer)", "nearest_neighbours_A": "2 Co at 2.21, 1 Co at 2.32", "height_over_the_clean_slab's_outermost_atom_A": 1.6, "most_displaced_atom_of_the_slab": "Co, by 0.16 Å", "adatom's_Bader_charge_e": 0.35, "adatom's_Hirshfeld_moment_muB_along_the_top_layer's": -1.23, "change_in_the_work_function_eV": -0.61, "adatom's_rough_share_of_the_motion_along_the_path": 0.6, "atoms_around_the_adatom_A": "Mo 0.00 0.00 0.00; Co 0.24 -1.53 -1.58; Co -1.21 0.98 -1.58; Co 1.50 0.87 -1.54; Co -2.36 -1.36 -1.57; Co 0.19 3.09 -1.58; Co 2.77 -1.38 -1.58; Co -1.10 -0.63 -3.52; Co 1.48 -0.64 -3.54; Co 0.18 1.60 -3.54; Co -1.11 -3.64 -1.61; Co -3.70 0.86 -1.61"}, "other site 1": {"energy_over_the_lowest_site_eV": 0.315, "place": "an fcc hollow (above no atom of the second layer)", "nearest_neighbours_A": "2 Co at 2.24, 1 Co at 2.25", "height_over_the_clean_slab's_outermost_atom_A": 1.61, "most_displaced_atom_of_the_slab": "Co, by 0.12 Å", "adatom's_Bader_charge_e": 0.35, "adatom's_Hirshfeld_moment_muB_along_the_top_layer's": -1.24, "change_in_the_work_function_eV": -0.61, "atoms_around_the_adatom_A": "Mo 0.00 0.00 0.00; Co 1.39 0.81 -1.57; Co -0.01 -1.61 -1.57; Co -1.40 0.80 -1.57; Co 2.56 -1.48 -1.59; Co -0.01 2.97 -1.59; Co -2.58 -1.48 -1.59; Co 1.28 -0.75 -3.55; Co -0.01 1.49 -3.55; Co -1.30 -0.75 -3.55"}}, "clean_surface": {"work_function_eV": {"RPBE": 4.61, "r²SCAN+rVV10": 4.91}, "top_layer's_d_band_centre_from_the_Fermi_level_eV": {"RPBE": {"Co": -1.32}}, "largest_Hirshfeld_moment_of_an_atom_muB": {"RPBE": 1.84, "r²SCAN+rVV10": 1.9}}, "free_atom": {"moment_muB": {"RPBE": 6.0, "r²SCAN+rVV10": 6.0}}, "run_times": ["r²SCAN+rVV10 relaxation of a bulk metal in the DFT code (2 atoms): 14 s on 8 vCPUs (AMD EPYC).", "r²SCAN+rVV10 relaxation of a clean slab (64 atoms): 329 s on 16 vCPUs (AMD EPYC).", "RPBE relaxation of a bulk metal in the DFT code (2 atoms): 13 s on 8 vCPUs (AMD EPYC).", "RPBE relaxation of a clean slab, 2 runs (64 atoms): 28 to 183 s each on 16 vCPUs (AMD EPYC).", "search for sites and paths on the learned potential PET-OMat-S v1.0.0 (65 atoms): 117 s on 8 vCPUs (Intel Xeon).", "RPBE single points that steer the search in the DFT code, 4 runs (65 atoms): 108 to 434 s each on 16 vCPUs (AMD EPYC, Intel Xeon).", "search for sites and paths on the learned potential PET-OMat-S v1.0.0, corrected to the DFT points so far, 3 runs (65 atoms): 89 to 106 s each on 8 vCPUs (AMD EPYC, Intel Xeon).", "RPBE points that settle a minimum, and its search for lower states, in the DFT code, 2 runs (65 atoms): 257 to 358 s each on 16 vCPUs (AMD EPYC).", "RPBE points that settle a saddle, and its search for lower states, in the DFT code (65 atoms): 1,652 s on 16 vCPUs (Intel Xeon).", "RPBE single point of a clean slab, with the search for lower states, in the DFT code (64 atoms): 162 s on 16 vCPUs (AMD EPYC).", "RPBE states of a free atom in the DFT code (1 atoms): 9 s on 8 vCPUs (AMD EPYC).", "RPBE single points for the adatom's vibrations in the DFT code, 2 runs (65 atoms): 304 to 657 s each on 16 vCPUs (AMD EPYC, Intel Xeon).", "r²SCAN+rVV10 single point of a clean slab, with the search for lower states, in the DFT code (64 atoms): 277 s on 16 vCPUs (AMD EPYC).", "r²SCAN+rVV10 states of a free atom in the DFT code (1 atoms): 32 s on 8 vCPUs (AMD EPYC).", "r²SCAN+rVV10 points that settle a minimum, and its search for lower states, in the DFT code (65 atoms): 1,524 s on 16 vCPUs (Intel Xeon).", "r²SCAN+rVV10 points that settle a saddle, and its search for lower states, in the DFT code (65 atoms): 2,929 s on 16 vCPUs (AMD EPYC 9755)."]}